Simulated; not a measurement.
{"formula": "NbPdGe", "space_group": "Pnma", "property": "Bader charges", "method": {"name": "r²SCAN, with Bader's analysis of the density", "program": "our DFT code", "known_error": "In our tests on over 100 crystals, our DFT code's and VASP's mean charges of an element differed by 0.01 e in the median, and by about 0.3 e at most, in perchlorates, where our DFT code's match a calculation with all the electrons."}, "notes": ["A Bader charge is not an oxidation state: in a salt it's usually smaller, and in an alloy it also counts how the atoms share the space.", "Our own script averages the atoms' charges, and gives any maximum of the density on a bond between two like atoms of a non-metal or metalloid to those atoms.", "Electrons between the atoms, as in an electride, count as an atom's unless the density has a maximum there."], "structure": {"cell": {"a": 6.554, "b": 3.809, "c": 7.624}, "sites": [["Nb", "4c", 0.0288, 0.25, 0.1604], ["Pd", "4c", 0.1485, 0.25, 0.5619], ["Ge", "4c", 0.2679, 0.25, 0.8668]], "relaxed_in": "r²SCAN", "starting_structure": "a calculated one, made by putting other elements into a structure from the Materials Project or the Crystallography Open Database and relaxing it with the learned potential PET-OMat"}, "values": {"mean_charges_e": {"Nb": 1.11, "Pd": -0.68, "Ge": -0.43}, "mean_basin_volumes_Å3": {"Nb": 15.1, "Pd": 17.0, "Ge": 15.5}}, "ground_state": {"method": "r²SCAN", "program": "our DFT code", "energy_above_hull_meV_per_atom": 14, "magnetic_order": "none"}, "run_times": {"this_property": ["Our DFT code, r²SCAN single point with Bader charges (12 atoms, 480 k-points): 20 s on 16 vCPUs (Intel Xeon)."]}}